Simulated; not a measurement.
{"material": "amorphous SiO₂/largely crystalline HfO₂ with an oxide layer of 75% Dy and 25% Gd", "family": "dipole layers between amorphous silica and largely crystalline hafnia", "design": {"dopant": "Gd", "codopant": "Dy", "share": 75}, "added_cations_1e14_per_cm2": {"Dy": 5.44, "Gd": 1.81}, "method": "Learned potentials made this structure. NEP89 quenched the two films, and PET-MAD relaxed them, and then, with every mass set to 25 u, melted the middle of the stack at 5000 K, held it at 3200 K for 4.5 ps, cooled it to 1400 K in 9 ps and then to 100 K, and relaxed it. r²SCAN in VASP at 420 eV (PAW, Γ point, dipole correction) then relaxed it for up to 12 steps, towards 0.12 eV/Å. Atoms tagged 0 stayed where the potentials put them, and those tagged 2 moved as one body. A threshold shift is the vacuum step of a blank, which is the same stack with a layer of HfO₂, less this stack's. The learned potential is poor for open 4f shells, so it melted Y in place of Dy, and only the DFT relaxation tells the two apart. There Dy is trivalent, with its 4f electrons held in the core, so their levels are left out of the gap. The learned potential is poor for open 4f shells, so it melted Y in place of Gd, and only the DFT relaxation tells the two apart. There Gd is trivalent, with its 4f electrons held in the core, so their levels are left out of the gap. Our DFT code has no PAW file of Eu, Gd or Yb with 4f in the core, so VASP calculated these cells. The undoped ones are our DFT code's.", "check_against_measurements": "This method missed its check: for six elements, differences between mean shifts were 0.32 V off, where 0.25 was allowed and predicting no change gives 0.44. That supports a large change's direction, and not its size. The other quantities are unchecked. Measured with Dy alone, in other stacks: about −0.25 V from a 1 nm cap, of which an unknown share reached the interface (Van Elshocht et al., Journal of Vacuum Science and Technology B 27, 209, 2009). Measured with Gd alone, in other stacks: about −0.35 V from a cap of unknown dose, though +0.11 V without the gate's silicon overlayer (Caraveo-Frescas et al., Applied Physics Letters, 2012).", "limits": "There is no silicon channel, gate metal or fixed charge, and the layer was put at the interface by hand. The potentials have no explicit long-range electrostatics. PET-MAD's energies favour large dipoles more than r²SCAN's do, so it probably exaggerates differences between layers. The slab's free faces can set its gap. The melt's height is fixed by an assumed volume for each oxide, which the added thickness mostly repeats.", "note": "This is one small glass. Its step scatters from glass to glass by 0.6 to 1.2 V, depending on the layer, so only the mean of many is a prediction. A state's shares are of its weight inside VASP's PAW spheres, and another division would give other shares.", "caution": "Some of these results are doubtful; see the notes after them.", "zero_of_the_shifts": "The blank only adds HfO₂ to HfO₂, which should shift nothing, yet its vacuum step lies 0.26 ± 0.05 V from that of the stack with no layer, for an unknown cause. So the zero of these shifts is unsure by about that much, and those from the blank were mostly more negative than the measured ones.", "threshold_shift_of_all_cells_V": {"mean": -0.451, "standard_error": 0.075, "cells": 128, "mean_from_the_stack_with_no_layer": -0.186}, "r2SCAN": {"vacuum_step_hafnia_less_silica_eV": -1.726, "slab_gap_eV": 3.618, "highest_filled_state_shares": {"Si": 0.0, "O": 0.93, "Hf": 0.01, "Dy": 0.03, "Gd": 0.02}, "lowest_empty_state_shares": {"Si": 0.0, "O": 0.14, "Hf": 0.86, "Dy": 0.0, "Gd": 0.0}, "threshold_shift_V": 0.308, "largest_force_left_eV_per_angstrom": 0.095, "dopants": {"Dy": {"effective_coordination_number": 5.03, "oxygen_bond_angstrom": 2.245, "share_of_its_oxygens_on_Si": 0.48, "share_of_its_oxygens_on_Hf": 0.59}, "Gd": {"effective_coordination_number": 5.33, "oxygen_bond_angstrom": 2.286, "share_of_its_oxygens_on_Si": 0.56, "share_of_its_oxygens_on_Hf": 0.44}}, "Si_O_Si_bridges": 40, "oxygens_on_one_Si": 15, "O_O_bonds": 0}, "structure_from_the_learned_potentials": {"cell_angstrom": [10.5, 10.5, 29.0], "elements": "Si O O Si Si Si Si O O Si Si O Si O O O O O O Si O O Si O O O O Si O Si O Si O O O O O O Si O O O Si O Si O Si Si O Si O Si Si O O Si O O O O O O O Si O Si O O O O O O O O O Hf Hf Hf O O O Hf O Hf O Hf O Hf Hf Hf O O O Hf O O Hf Hf O O Hf Hf O O O Hf O O Hf O O Hf O O O O O Hf Hf O O Hf O O Hf O O Hf Hf O O O O O O O O O O O Hf O O O O Dy O O Gd O Dy Dy O Dy O O Gd O O O O O Dy Dy", "tags": "00011000001101010111011001100101111101110100111110001101111001001010101012121222221222212211211211212121112211121121212211221222211121121121112211111111111111111111", "positions_angstrom": [[0.76, 0.581, 5.76], [4.452, 4.374, 7.926], [8.65, 3.185, 6.649], [5.149, 9.109, 13.94], [9.847, 4.768, 10.382], [4.683, 7.5, 6.459], [5.706, 1.906, 5.852], [0.191, 9.733, 6.467], [2.17, 0.05, 5.107], [8.631, 1.666, 6.06], [6.348, 7.291, 10.405], [4.748, 7.506, 10.182], [9.533, 9.768, 7.609], [2.838, 5.462, 14.134], [4.379, 6.017, 5.846], [0.467, 3.824, 10.998], [1.183, 1.844, 6.685], [1.373, 0.781, 10.538], [9.436, 8.451, 15.404], [8.316, 0.847, 12.556], [5.341, 3.475, 5.588], [5.579, 10.458, 9.564], [7.265, 4.961, 12.231], [3.704, 10.429, 7.362], [3.813, 7.754, 7.815], [3.206, 9.634, 9.825], [10.2, 6.38, 10.364], [9.352, 4.511, 7.253], [2.787, 3.875, 5.949], [1.41, 6.01, 13.521], [4.206, 8.718, 5.469], [0.515, 8.638, 15.222], [10.102, 9.987, 9.099], [7.784, 8.848, 19.703], [8.547, 2.241, 13.381], [5.349, 10.367, 18.273], [7.197, 1.58, 5.31], [7.031, 8.733, 10.721], [3.53, 3.556, 9.059], [8.475, 4.547, 11.24], [8.646, 0.603, 7.302], [3.78, 4.01, 10.519], [1.56, 3.396, 6.896], [2.054, 3.38, 8.442], [3.476, 8.064, 9.371], [4.725, 3.081, 14.685], [0.959, 7.28, 10.82], [2.962, 0.618, 10.472], [0.481, 8.802, 11.21], [7.62, 7.162, 7.608], [9.89, 1.242, 5.067], [4.726, 0.668, 8.392], [6.129, 10.031, 11.111], [3.731, 1.122, 11.737], [8.622, 8.436, 7.605], [0.095, 10.26, 10.61], [7.086, 6.744, 9.069], [3.683, 1.685, 9.223], [6.989, 0.818, 11.575], [9.582, 4.357, 8.849], [0.354, 4.46, 6.617], [1.082, 10.096, 14.847], [4.675, 0.869, 5.133], [4.265, 4.461, 6.302], [9.631, 0.658, 11.56], [3.661, 10.243, 5.737], [2.064, 7.344, 9.629], [8.454, 5.859, 7.024], [1.718, 6.564, 12.032], [5.608, 1.663, 7.469], [5.162, 9.464, 12.313], [6.298, 7.531, 6.721], [6.986, 5.09, 16.341], [6.589, 1.61, 23.931], [10.016, 6.936, 18.187], [5.151, 1.609, 22.405], [6.238, 1.797, 18.273], [10.407, 5.104, 22.401], [6.264, 10.358, 22.118], [9.034, 5.103, 23.869], [3.738, 6.864, 21.926], [10.401, 1.608, 22.402], [4.218, 5.086, 16.512], [5.149, 8.61, 22.411], [3.736, 10.362, 21.923], [7.737, 10.357, 23.503], [8.996, 3.349, 21.918], [3.629, 6.999, 19.831], [7.739, 6.857, 23.503], [7.74, 3.354, 23.501], [2.539, 1.487, 19.878], [2.017, 6.628, 18.736], [3.778, 8.614, 23.883], [0.679, 5.136, 18.145], [7.05, 6.485, 18.952], [8.99, 6.859, 21.919], [3.732, 10.378, 19.688], [9.125, 10.367, 19.832], [1.337, 8.609, 23.93], [4.756, 3.181, 18.127], [2.487, 6.859, 23.508], [8.867, 3.233, 19.71], [6.272, 3.357, 22.11], [7.109, 3.702, 18.877], [10.241, 8.549, 20.279], [3.652, 3.22, 19.828], [1.023, 3.356, 22.11], [6.595, 5.105, 23.931], [2.972, 3.686, 15.466], [4.67, 7.123, 18.047], [4.577, 5.142, 20.118], [2.488, 3.356, 23.504], [2.565, 10.167, 17.953], [2.471, 8.742, 20.035], [1.016, 6.858, 22.117], [4.967, 8.583, 20.275], [1.014, 10.36, 22.117], [8.819, 6.965, 19.765], [2.484, 10.36, 23.507], [9.03, 8.609, 23.874], [1.51, 5.014, 16.413], [6.218, 8.436, 18.5], [3.78, 1.609, 23.88], [3.745, 3.355, 21.922], [5.754, 5.097, 17.875], [6.264, 6.86, 22.12], [1.343, 5.106, 23.93], [10.401, 8.609, 22.403], [5.156, 5.106, 22.406], [7.84, 1.32, 19.384], [7.155, 8.459, 16.831], [9.786, 5.108, 20.166], [8.986, 10.359, 21.916], [1.964, 3.876, 19.053], [2.378, 2.047, 16.481], [6.59, 8.608, 23.933], [10.012, 3.378, 18.098], [7.033, 1.711, 16.456], [1.337, 1.612, 23.932], [5.038, 1.603, 20.253], [1.08, 8.607, 18.553], [10.19, 1.649, 20.282], [3.783, 5.108, 23.875], [9.03, 1.604, 23.876], [3.774, 8.53, 14.634], [0.194, 3.008, 12.893], [1.129, 7.371, 14.377], [6.522, 6.258, 11.602], [4.089, 3.116, 12.499], [8.215, 10.15, 13.57], [7.848, 6.89, 15.25], [7.437, 10.162, 15.496], [2.204, 2.858, 13.735], [1.124, 1.699, 18.258], [0.203, 4.988, 13.642], [7.778, 5.292, 13.74], [6.857, 3.401, 14.75], [10.345, 10.268, 18.261], [6.405, 8.16, 14.308], [1.43, 8.272, 16.593], [6.218, 3.762, 12.519], [5.294, 0.004, 14.81], [3.067, 6.825, 15.926], [3.012, 0.041, 15.706]]}, "structure_after_r2SCAN": {"cell_angstrom": [10.5, 10.5, 29.0], "elements": "Si O O Si Si Si Si O O Si Si O Si O O O O O O Si O O Si O O O O Si O Si O Si O O O O O O Si O O O Si O Si O Si Si O Si O Si Si O O Si O O O O O O O Si O Si O O O O O O O O O Hf Hf Hf O O O Hf O Hf O Hf O Hf Hf Hf O O O Hf O O Hf Hf O O Hf Hf O O O Hf O O Hf O O Hf O O O O O Hf Hf O O Hf O O Hf O O Hf Hf O O O O O O O O O O O Hf O O O O Dy O O Gd O Dy Dy O Dy O O Gd O O O O O Dy Dy", "tags": "00011000001101010111011001100101111101110100111110001101111001001010101012121222221222212211211211212121112211121121212211221222211121121121112211111111111111111111", "positions_angstrom": [[0.76, 0.581, 5.76], [4.452, 4.374, 7.926], [8.65, 3.185, 6.649], [5.273, 9.105, 13.922], [9.872, 4.78, 10.373], [4.683, 7.5, 6.459], [5.706, 1.906, 5.852], [0.191, 9.733, 6.467], [2.17, 0.05, 5.107], [8.631, 1.666, 6.06], [6.373, 7.319, 10.397], [4.777, 7.547, 10.184], [9.533, 9.768, 7.609], [2.959, 5.485, 14.131], [4.379, 6.017, 5.846], [0.492, 3.85, 11.019], [1.183, 1.844, 6.685], [1.397, 0.787, 10.51], [9.597, 8.541, 15.389], [8.368, 0.874, 12.517], [5.341, 3.475, 5.588], [5.602, 10.478, 9.562], [7.306, 5.001, 12.213], [3.704, 10.429, 7.362], [3.813, 7.754, 7.815], [3.236, 9.648, 9.814], [10.231, 6.388, 10.372], [9.352, 4.511, 7.253], [2.787, 3.875, 5.949], [1.52, 6.034, 13.539], [4.206, 8.718, 5.469], [0.68, 8.696, 15.199], [10.125, 9.978, 9.086], [8.071, 8.902, 19.616], [8.614, 2.255, 13.367], [5.624, 10.408, 18.285], [7.197, 1.58, 5.31], [7.082, 8.756, 10.699], [3.532, 3.558, 9.054], [8.497, 4.568, 11.216], [8.646, 0.603, 7.302], [3.778, 4.034, 10.508], [1.56, 3.396, 6.896], [2.054, 3.38, 8.442], [3.495, 8.076, 9.369], [4.823, 3.06, 14.695], [0.984, 7.296, 10.829], [2.982, 0.622, 10.47], [0.502, 8.816, 11.214], [7.62, 7.162, 7.608], [9.89, 1.242, 5.067], [4.726, 0.668, 8.392], [6.181, 10.056, 11.092], [3.744, 1.116, 11.745], [8.622, 8.436, 7.605], [0.123, 10.268, 10.587], [7.097, 6.747, 9.07], [3.695, 1.692, 9.229], [7.03, 0.856, 11.553], [9.582, 4.357, 8.849], [0.354, 4.46, 6.617], [1.272, 10.126, 14.759], [4.675, 0.869, 5.133], [4.265, 4.461, 6.302], [9.657, 0.681, 11.511], [3.661, 10.243, 5.737], [2.084, 7.359, 9.637], [8.454, 5.859, 7.024], [1.758, 6.595, 12.044], [5.608, 1.663, 7.469], [5.237, 9.489, 12.31], [6.298, 7.531, 6.721], [7.188, 5.162, 16.334], [6.838, 1.659, 23.883], [10.281, 6.983, 18.18], [5.4, 1.658, 22.357], [6.487, 1.844, 18.27], [10.656, 5.153, 22.353], [6.513, 10.406, 22.07], [9.283, 5.152, 23.821], [3.987, 6.913, 21.878], [10.65, 1.657, 22.354], [4.415, 5.118, 16.504], [5.398, 8.659, 22.363], [3.985, 10.411, 21.875], [7.986, 10.406, 23.455], [9.245, 3.397, 21.87], [3.885, 7.047, 19.792], [7.988, 6.905, 23.455], [7.989, 3.402, 23.453], [2.827, 1.536, 19.831], [2.286, 6.69, 18.675], [4.027, 8.663, 23.835], [0.921, 5.178, 18.173], [7.312, 6.537, 18.934], [9.238, 6.907, 21.87], [3.996, 10.417, 19.648], [9.388, 10.42, 19.797], [1.586, 8.658, 23.882], [5.01, 3.222, 18.1], [2.736, 6.907, 23.46], [9.109, 3.276, 19.674], [6.522, 3.406, 22.062], [7.356, 3.743, 18.854], [10.507, 8.606, 20.25], [3.914, 3.27, 19.792], [1.272, 3.405, 22.062], [6.844, 5.153, 23.883], [3.11, 3.712, 15.472], [4.933, 7.153, 18.043], [4.838, 5.188, 20.089], [2.738, 3.405, 23.456], [2.83, 10.201, 17.942], [2.744, 8.782, 20.001], [1.265, 6.907, 22.069], [5.23, 8.617, 20.248], [1.263, 10.408, 22.069], [9.073, 7.024, 19.727], [2.734, 10.408, 23.459], [9.279, 8.657, 23.825], [1.698, 5.051, 16.43], [6.473, 8.469, 18.476], [4.029, 1.658, 23.831], [3.994, 3.404, 21.874], [5.971, 5.15, 17.856], [6.514, 6.908, 22.072], [1.592, 5.155, 23.882], [10.65, 8.658, 22.355], [5.405, 5.155, 22.358], [8.126, 1.37, 19.316], [7.31, 8.49, 16.77], [10.042, 5.156, 20.134], [9.235, 10.408, 21.868], [2.223, 3.942, 19.062], [2.562, 2.068, 16.478], [6.839, 8.656, 23.885], [10.26, 3.428, 18.084], [7.224, 1.731, 16.446], [1.586, 1.661, 23.884], [5.305, 1.66, 20.229], [1.338, 8.653, 18.535], [10.443, 1.699, 20.259], [4.032, 5.156, 23.827], [9.279, 1.652, 23.828], [3.91, 8.522, 14.62], [0.264, 3.049, 12.922], [1.261, 7.379, 14.416], [6.54, 6.285, 11.595], [4.14, 3.133, 12.486], [8.281, 10.16, 13.516], [8.022, 6.947, 15.189], [7.571, 10.21, 15.464], [2.27, 2.918, 13.775], [1.365, 1.751, 18.26], [0.301, 5.017, 13.684], [7.864, 5.351, 13.698], [6.971, 3.441, 14.752], [10.618, 10.318, 18.252], [6.54, 8.164, 14.265], [1.621, 8.383, 16.566], [6.28, 3.794, 12.526], [5.424, -0.004, 14.81], [3.225, 6.842, 15.923], [3.169, 0.06, 15.685]]}, "notes_on_the_results": {"known_limit": "Where our DFT code holds a lanthanide's 4f shell in the core, it uses pslibrary's PAW files with an added f projector. That projector was set by agreement with VASP, so a repeat in VASP isn't wholly independent. "}, "run_times": ["melt and quench of 2 cells with the learned potential PET-MAD, 64 runs (164 atoms): 3,601 to 6,739 s each on 4 vCPUs (AMD EPYC).", "r²SCAN relaxation in VASP, 128 runs (164 atoms): 1,107 to 6,938 s each on 16 vCPUs (AMD EPYC, Intel Xeon).", "HSE06 single point in VASP, 4 runs (164 atoms): 1,391 to 2,169 s each on 16 vCPUs (AMD EPYC, Intel Xeon)."]}